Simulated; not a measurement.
{"material": "amorphous Si₀.₉Zr₀.₁O₂ on GaAs", "family": "amorphous insulators on silicon, germanium and other cubic channels", "design": {"channel": "GaAs", "host": "Si", "guest": "Zr", "share": 0.1, "nitrogen": 0}, "what": "one cell of amorphous Si₀.₉Zr₀.₁O₂", "formula": "Zr4O76Si34", "method": "Quenched from the melt with the learned potential PET-MAD, which also gave the vibrations, and relaxed with its cell in r²SCAN (our DFT code). The gap with vibrations is from one snapshot, so its difference from the gap at rest is noisy. A gap is at Γ. It passes over one filled level for every 20 anions, and up to as many empty ones that are spread over fewer than ten atoms. The optical permittivity is from r²SCAN in VASP.", "check_against_measurements": {"summary": "This method failed its check, against internal photoemission from one group on 12 channels and photoemission from seven groups on silicon. Between channels, a change in the insulator's conduction edge over the channel's valence edge was 0.68 eV off (root mean square), where 0.5 was allowed and predicting no change gives 0.70. A change of insulator was 0.69 eV off for electrons, against 0.64, and 0.87 for holes, against 0.92. Without silica, both were about twice as far off as predicting no change. Against internal photoemission, the conduction edges of insulators other than silica lay 0.5 eV too low on silicon, on average, and 0.5 eV too high on germanium. Barriers for holes were 0.7 eV too high on average, and Al₂O₃'s and HfO₂'s on silicon 0.9 to 2.3 eV too high. Nine of the alloy channels weren't compared, SiGe among them. The channel's gap, which the barrier for electrons subtracts, is unchecked, as are the density, the permittivity and the bonds.", "properties": {}}, "caveats": ["By our own rule, a cell is partly crystallised if its cations' strongest Bragg peak is over half a perfect crystal's. Glassy ones have 0.15 to 0.4 of it, and some lie between.", "The hybrid's gaps of these glasses can miss those of real films by about 2 eV either way. Silica's is 9.9 eV against a measured 8.9 (Afanas'ev and Stesmans, 2000)."], "quench_ps": 13.8, "partly_crystallised": false, "density_g_cm3": 2.573, "optical_permittivity_zz": 2.307, "gap_ev": {"r2scan": 5.927, "hse06": 7.139, "dielectric_dependent_pbe0": 9.867, "dielectric_dependent_pbe0_with_vibrations": 9.49}, "cations": {"Si": {"anions_around": 4.0, "median_bond_angstrom": 1.62}, "Zr": {"anions_around": 5.75, "median_bond_angstrom": 2.026}}, "largest_force_left_ev_angstrom": 0.066, "structure_from_learned_potential": {"lattice_angstrom": [[11.807, 0.0, 0.0], [0.0, 11.807, 0.0], [0.0, 0.0, 11.807]], "sites_fractional": [["Zr", 0.2216, 0.6249, 0.8734], ["Si", 0.5639, 0.9231, 0.9609], ["Si", 0.0966, 0.3914, 0.1518], ["Si", 0.1668, 0.4542, 0.6103], ["Si", 0.654, 0.7039, 0.0257], ["O", 0.3024, 0.4391, 0.6145], ["O", 0.9018, 0.1876, 0.4611], ["O", 0.257, 0.0045, 0.5693], ["Si", 0.0015, 0.5733, 0.032], ["O", 0.4401, 0.934, 0.9119], ["O", 0.6554, 0.4693, 0.3619], ["O", 0.0893, 0.2791, 0.868], ["Si", 0.6707, 0.3716, 0.2663], ["O", 0.0619, 0.0269, 0.4608], ["O", 0.7722, 0.291, 0.3119], ["O", 0.2179, 0.4597, 0.8465], ["O", 0.3613, 0.6095, 0.9544], ["O", 0.9398, 0.9081, 0.0476], ["O", 0.5482, 0.3121, 0.2585], ["Si", 0.9888, 0.8329, 0.8247], ["O", 0.0295, 0.9639, 0.8535], ["Si", 0.8039, 0.5205, 0.8973], ["Si", 0.7819, 0.6084, 0.6528], ["Si", 0.6401, 0.8716, 0.1924], ["O", 0.7178, 0.1958, 0.791], ["O", 0.855, 0.8194, 0.8325], ["O", 0.6275, 0.8025, 0.9253], ["O", 0.9546, 0.6834, 0.1013], ["O", 0.1467, 0.4711, 0.2493], ["Si", 0.4068, 0.246, 0.7967], ["O", 0.854, 0.9731, 0.4243], ["Si", 0.1919, 0.9853, 0.4491], ["Si", 0.6502, 0.4403, 0.4974], ["O", 0.5434, 0.8564, 0.7101], ["O", 0.1357, 0.5897, 0.013], ["O", 0.7228, 0.3247, 0.5232], ["O", 0.4496, 0.9896, 0.3457], ["Zr", 0.7092, 0.8701, 0.7469], ["O", 0.6916, 0.1239, 0.426], ["Zr", 0.392, 0.3388, 0.2221], ["O", 0.7355, 0.7355, 0.6548], ["Si", 0.0203, 0.7974, 0.0613], ["O", 0.7936, 0.3904, 0.939], ["Si", 0.6345, 0.1581, 0.8921], ["Si", 0.0374, 0.6687, 0.6264], ["O", 0.7144, 0.7767, 0.1258], ["O", 0.0298, 0.1038, 0.0524], ["O", 0.334, 0.7176, 0.1458], ["O", 0.0449, 0.7769, 0.7122], ["Si", 0.215, 0.4946, 0.3664], ["Si", 0.263, 0.8321, 0.1171], ["O", 0.5052, 0.1813, 0.8635], ["O", 0.9864, 0.4554, 0.1007], ["O", 0.6436, 0.0168, 0.8987], ["O", 0.2429, 0.0633, 0.3504], ["O", 0.8633, 0.0859, 0.9066], ["Si", 0.8327, 0.1207, 0.7742], ["O", 0.7126, 0.9676, 0.257], ["O", 0.3153, 0.9443, 0.1737], ["O", 0.7969, 0.0108, 0.701], ["O", 0.7104, 0.402, 0.1389], ["O", 0.7112, 0.5444, 0.557], ["O", 0.4611, 0.584, 0.6808], ["O", 0.1372, 0.4643, 0.4765], ["O", 0.2053, 0.8545, 0.4086], ["O", 0.3218, 0.4079, 0.3563], ["O", 0.8643, 0.2383, 0.1025], ["O", 0.2654, 0.983, 0.7918], ["Si", 0.5158, 0.8774, 0.395], ["Si", 0.0608, 0.2437, 0.7372], ["Si", 0.2551, 0.0721, 0.6885], ["O", 0.9158, 0.6091, 0.625], ["O", 0.2426, 0.6295, 0.3751], ["O", 0.1274, 0.5729, 0.6778], ["O", 0.5573, 0.8096, 0.2815], ["O", 0.0715, 0.705, 0.5002], ["O", 0.0597, 0.2709, 0.2031], ["Si", 0.2041, 0.7286, 0.4644], ["Si", 0.2013, 0.3439, 0.917], ["Si", 0.4061, 0.6149, 0.0841], ["Zr", 0.4314, 0.7464, 0.6427], ["O", 0.137, 0.138, 0.6982], ["O", 0.2737, 0.7237, 0.5797], ["O", 0.7644, 0.5363, 0.7688], ["O", 0.3226, 0.768, 0.7918], ["O", 0.6667, 0.2211, 0.0089], ["O", 0.4539, 0.7962, 0.4811], ["O", 0.1275, 0.8203, 0.1435], ["O", 0.2574, 0.8461, 0.9793], ["O", 0.5211, 0.4237, 0.5411], ["O", 0.4009, 0.4904, 0.1406], ["Si", 0.9665, 0.018, 0.9655], ["Si", 0.436, 0.4545, 0.6455], ["Si", 0.9733, 0.1753, 0.1572], ["Si", 0.7741, 0.2327, 0.4359], ["O", 0.3693, 0.1673, 0.2101], ["O", 0.5369, 0.6574, 0.0749], ["O", 0.9355, 0.558, 0.9122], ["O", 0.9531, 0.0927, 0.2649], ["O", 0.1924, 0.3607, 0.0549], ["O", 0.4573, 0.3625, 0.7461], ["O", 0.0563, 0.7652, 0.927], ["Si", 0.3491, 0.0434, 0.2652], ["Si", 0.9483, 0.0707, 0.4017], ["O", 0.9306, 0.2033, 0.7257], ["O", 0.6327, 0.9179, 0.4589], ["Si", 0.3227, 0.8842, 0.8653], ["O", 0.3572, 0.1644, 0.6974], ["Si", 0.7631, 0.3123, 0.0479], ["Si", 0.7229, 0.995, 0.3925], ["O", 0.311, 0.2659, 0.8932], ["O", 0.7285, 0.6043, 0.9754], ["O", 0.5649, 0.9361, 0.0956], ["O", 0.0913, 0.3512, 0.6581]]}, "structure_after_r2scan": {"lattice_angstrom": [[11.957, 0.105, -0.101], [0.105, 11.542, -0.035], [-0.101, -0.035, 11.861]], "sites_fractional": [["Zr", 0.2113, 0.6307, 0.8771], ["Si", 0.5657, 0.9229, 0.9628], ["Si", 0.1009, 0.3834, 0.1548], ["Si", 0.1666, 0.4537, 0.6083], ["Si", 0.6523, 0.6957, 0.0207], ["O", 0.3012, 0.4422, 0.6202], ["O", 0.9014, 0.1859, 0.4602], ["O", 0.2596, 0.0008, 0.5723], ["Si", 0.0058, 0.5736, 0.0407], ["O", 0.441, 0.9313, 0.9179], ["O", 0.6473, 0.4706, 0.3638], ["O", 0.0869, 0.2727, 0.8618], ["Si", 0.67, 0.3743, 0.2656], ["O", 0.0662, 0.0288, 0.4603], ["O", 0.7723, 0.2938, 0.313], ["O", 0.2002, 0.4634, 0.8475], ["O", 0.3527, 0.6071, 0.9519], ["O", 0.9389, 0.9128, 0.0428], ["O", 0.5522, 0.3097, 0.2521], ["Si", 0.9853, 0.8363, 0.8227], ["O", 0.0275, 0.9688, 0.8515], ["Si", 0.8129, 0.5145, 0.8965], ["Si", 0.7851, 0.6046, 0.6512], ["Si", 0.6412, 0.8615, 0.1938], ["O", 0.7112, 0.2017, 0.7907], ["O", 0.8543, 0.8237, 0.8351], ["O", 0.6294, 0.8005, 0.9247], ["O", 0.9563, 0.6894, 0.1024], ["O", 0.1715, 0.4526, 0.2481], ["Si", 0.4033, 0.25, 0.7966], ["O", 0.8601, 0.9653, 0.4272], ["Si", 0.1955, 0.9884, 0.4504], ["Si", 0.6444, 0.4387, 0.4984], ["O", 0.5417, 0.8619, 0.7121], ["O", 0.1373, 0.5929, 0.0218], ["O", 0.7181, 0.3201, 0.5223], ["O", 0.4539, 0.9911, 0.3476], ["Zr", 0.7058, 0.8732, 0.7502], ["O", 0.6965, 0.1184, 0.4193], ["Zr", 0.3951, 0.343, 0.2294], ["O", 0.7337, 0.7324, 0.6644], ["Si", 0.0218, 0.8016, 0.0591], ["O", 0.8018, 0.3839, 0.9425], ["Si", 0.6312, 0.1617, 0.8907], ["Si", 0.0326, 0.6726, 0.6188], ["O", 0.7106, 0.7609, 0.1272], ["O", 0.0293, 0.1073, 0.052], ["O", 0.3376, 0.7209, 0.1422], ["O", 0.0367, 0.7801, 0.7088], ["Si", 0.2253, 0.4905, 0.3695], ["Si", 0.2626, 0.8369, 0.1166], ["O", 0.5016, 0.1807, 0.8624], ["O", 0.9917, 0.4592, 0.1164], ["O", 0.6428, 0.0172, 0.8994], ["O", 0.2492, 0.0705, 0.3581], ["O", 0.862, 0.0949, 0.9041], ["Si", 0.8276, 0.1278, 0.7722], ["O", 0.7199, 0.9526, 0.2588], ["O", 0.3133, 0.9484, 0.1785], ["O", 0.7918, 0.0144, 0.7006], ["O", 0.7108, 0.4067, 0.14], ["O", 0.706, 0.5426, 0.5606], ["O", 0.4628, 0.5881, 0.6799], ["O", 0.1434, 0.459, 0.4729], ["O", 0.2083, 0.8567, 0.4048], ["O", 0.3403, 0.4137, 0.3703], ["O", 0.8601, 0.2339, 0.1099], ["O", 0.2686, 0.9935, 0.7971], ["Si", 0.52, 0.8749, 0.3959], ["Si", 0.0551, 0.2424, 0.7308], ["Si", 0.2522, 0.0753, 0.6882], ["O", 0.9128, 0.6132, 0.6088], ["O", 0.2396, 0.6298, 0.3725], ["O", 0.1223, 0.5753, 0.671], ["O", 0.557, 0.8042, 0.2817], ["O", 0.0716, 0.7122, 0.4964], ["O", 0.0589, 0.2654, 0.209], ["Si", 0.203, 0.7302, 0.4628], ["Si", 0.1938, 0.3422, 0.9136], ["Si", 0.4047, 0.6141, 0.0785], ["Zr", 0.4281, 0.7525, 0.6439], ["O", 0.1294, 0.1332, 0.6899], ["O", 0.2738, 0.7233, 0.5773], ["O", 0.7858, 0.5258, 0.7645], ["O", 0.3192, 0.7718, 0.7924], ["O", 0.6646, 0.2243, 0.0082], ["O", 0.4569, 0.7974, 0.483], ["O", 0.129, 0.8251, 0.1404], ["O", 0.2554, 0.8542, 0.9797], ["O", 0.5181, 0.4215, 0.5426], ["O", 0.4001, 0.49, 0.1394], ["Si", 0.9652, 0.0245, 0.9622], ["Si", 0.4351, 0.4564, 0.6457], ["Si", 0.972, 0.1714, 0.1608], ["Si", 0.7741, 0.2305, 0.4339], ["O", 0.3685, 0.1708, 0.214], ["O", 0.5344, 0.6502, 0.0619], ["O", 0.9407, 0.5533, 0.921], ["O", 0.9529, 0.0847, 0.2654], ["O", 0.1827, 0.3517, 0.05], ["O", 0.4579, 0.3661, 0.7486], ["O", 0.0567, 0.7662, 0.9241], ["Si", 0.3507, 0.0462, 0.2712], ["Si", 0.9497, 0.0663, 0.4021], ["O", 0.9244, 0.2081, 0.721], ["O", 0.6389, 0.9105, 0.4579], ["Si", 0.3229, 0.8886, 0.8683], ["O", 0.3486, 0.173, 0.6951], ["Si", 0.7625, 0.3118, 0.0511], ["Si", 0.7295, 0.9851, 0.3925], ["O", 0.3094, 0.2723, 0.8911], ["O", 0.7284, 0.5983, 0.9652], ["O", 0.5707, 0.9342, 0.0972], ["O", 0.0902, 0.3509, 0.654]]}, "run_times": ["r²SCAN and HSE06 on the channel's crystal in our DFT code (8 atoms): 46 s on 16 vCPUs (Intel Xeon).", "melt, quench and vibrations of the glass with PET-MAD, 6 runs (114 atoms): 2,374 to 2,482 s each on 4 vCPUs (AMD EPYC).", "r²SCAN relaxation of the glass in our DFT code, 6 runs (114 atoms): 124 to 277 s each on 16 vCPUs (AMD EPYC, Intel Xeon).", "levels of the glass in our DFT code, once with HSE06 and twice with dielectric-dependent PBE0, 6 runs (114 atoms): 188 to 464 s each on 16 vCPUs (AMD EPYC, Intel Xeon).", "melt and quench of the insulator on the channel with PET-MAD, 10 runs (244 atoms): 585 to 1,295 s each on 16 vCPUs (AMD EPYC, Intel Xeon).", "r²SCAN relaxation of the stack in our DFT code, 10 runs (244 atoms): 261 to 763 s each on 16 vCPUs (AMD EPYC, Intel Xeon)."]}